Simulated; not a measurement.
{"formula": "CdIn2S4", "space_group": "Fd-3m", "property": "the electronic and static permittivities, Born charges and optical vibrations at Γ", "method": {"name": "the dielectric response, starting from the crystal as relaxed in LDA", "program": "our DFT code", "run_in": "LDA", "as_run": ["Our DFT code calculated the response to a field and the vibrations at Γ by perturbation theory in LDA, for the relaxed crystal. The k-mesh may be coarse for the vibrations. It wasn't refined further, since a small error in their forces would change the static permittivity by under 4%."], "by_quantity": ["birefringence: LDA, of the electrons alone, at long wavelengths; in size", "refractive index: LDA, of the electrons alone, at long wavelengths"], "in_general": "Perturbation theory gives the electronic permittivity and, except in most magnets, the Born charges. Where it can't take the ground state's functional, another stands in. Harmonic vibrations give the ions' part. Against measurements, r²SCAN's electronic permittivity was typically 5% off (HSE06's 2%), at worst 31% high or 66% low, and the top frequency 3%. Across 120 crystals, r²SCAN's static permittivity was typically 4% off below 20, and 21% above. Our DFT code gives the electrons' response and force constants. A repeat uses VASP. Our own scripts take slopes where runs give only forces or Berry phases, impose symmetry and sum rules, find the modes, and apply Gonze and Lee's formulas.", "caveats": ["In our tests r²SCAN's ε∞ was 7% above measurement in GaAs, but 29% in Cu₂O, whose band edge has d states.", "It is calculated as a normal spinel, with all the Cd on the tetrahedral sites. Real samples can be partly inverted."]}, "notes": ["Our DFT code calculated the response to a field and the vibrations at Γ by perturbation theory in LDA, for the relaxed crystal. The k-mesh may be coarse for the vibrations. It wasn't refined further, since a small error in their forces would change the static permittivity by under 4%."], "caution": "Some of these results are doubtful; see the notes after them.", "structure": {"origin_choice": 2, "cell": {"a": 10.746}, "sites": [["Cd", "8a", 0.125, 0.125, 0.125], ["In", "16d", 0.5, 0.5, 0.5], ["S", "32e", 0.259, 0.259, 0.259]], "relaxed_in": "LDA", "starting_structure": "a measured one from the Crystallography Open Database"}, "values": {"electronic_permittivity": 7.51, "static_permittivity": 13.2, "refractive_index": 2.74, "birefringence": 0, "lowest_optical_vibration_at_Γ_in_cm⁻¹": 49, "highest_vibration_at_Γ_without_the_longitudinal_shift_in_cm⁻¹": 361, "highest_vibration_at_Γ_with_the_longitudinal_shift_in_cm⁻¹": 361}, "notes_on_the_results": {"notes": ["Electronic permittivity ε∞, with the ions held: 7.51. Well below the gap and above the vibrations, the mean gives a refractive index of 2.740. In LDA, whose gaps are usually too narrow, the least direct gap is only 1.33 eV, so the index and the figures that follow from it may be too large. In our tests r²SCAN's ε∞ was 7% above measurement in GaAs, but 29% in Cu₂O, whose band edge has d states.", "Born charges in e, as means over directions: Cd +2.41, In +3.40 (principal values +2.97, +2.97 and +4.26), S −2.30 (principal values −2.77, −2.07 and −2.07).", "Static permittivity, with the ions free and the cell held: 13.2. Of the 5.69 that the ions add to the mean, 4.75 comes from the vibration at 219 cm⁻¹ (kinetic energy 69% S and 31% In) and 0.68 from that at 306 cm⁻¹ (87% S). The lowest vibration that adds 0.1 or more is at 172 cm⁻¹ (68% In and 29% Cd), and adds 0.17. The polar vibrations' mean frequency, weighted by what each adds and taken over inverse squares, is 224 cm⁻¹. That leaves out those under 172 cm⁻¹, which together add only 0.09.", "Optical vibrations at Γ, without the longitudinal shift, in cm⁻¹: 49 (×3), 69* (×3), 79 (×2), 93 (×3), 172* (×3), 180 (×3), 187, 192 (×2), 219* (×3), 231 (×3), 244 (×3), 276 (×2), 305 (×3), 306* (×3), 359, 361. Those marked * are infrared-active. The lowest one's kinetic energy is 85% In and 15% S, and the highest one's 100% S. With the field that a long polar wave brings, the polar vibrations reach 332 cm⁻¹ at most, so the highest frequency is still the 361 of one that isn't polar."], "on_the_method": {"caveats": ["In LDA, whose gaps are usually too narrow, the least direct gap is only 1.33 eV, so the index and the figures that follow from it may be too large."]}}, "run_times": {"this_calculation": ["Our DFT code, LDA DFPT Γ-point phonons, permittivity and Born charges with their ground state (14 atoms, 4×4×4 k-mesh, 8×8×8 k-mesh for the field's response in a reduced basis): 57 s on 16 vCPUs (AMD EPYC)."]}}